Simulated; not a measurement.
{"formula": "Sr2CuTeO6", "space_group": "I4/m", "property": "vacancy", "of": {"defect": "Te vacancy", "charge": 0}, "method": {"name": "r²SCAN supercell, relaxed in a fixed cell", "program": "dft", "known_error": "In 25 pure metals the vacancy's energy was 0.3 eV from the measured one on average and up to 1.1 eV off, and five vacancies other than O's in compounds with a gap were 0.2 to 1.1 eV too low; no alloy or metallic compound was checked, and of magnetic compounds only two oxides, whose O vacancies were 0.3 and 0.9 eV too high."}, "notes": ["It is in an antiferromagnetic supercell of 80 atoms that repeats every 10.8 Å.", "In the compound the chemical potential of Te is at most its element's, and wherever it is lower, the vacancy costs less by as much.", "Only the neutral defect was calculated, though in a crystal with a gap a charged one may cost less.", "The values leave out spin–orbit coupling.", "The remaining notes are on the crystal's structure and ground state.", "r²SCAN can choose the wrong magnetic order, or give one to a crystal that really has none."], "caution": "Some of these results are doubtful; see the notes after them.", "structure": {"cell": {"a": 5.415, "c": 8.564}, "sites": [["Sr", "4d", 0, 0.5, 0.25], ["Cu", "2a", 0, 0, 0], ["Te", "2b", 0, 0, 0.5], ["O", "4e", 0, 0, 0.2762], ["O", "8h", 0.2017, 0.3025, 0]], "relaxed_in": "r²SCAN", "starting_structure": "a measured one from the Crystallography Open Database"}, "values": {"formation_energy_with_its_atom_put_in_its_element_eV": 8.94, "the_same_with_no_atom_moved_eV": 11.91, "element_as": "trigonal Te (space group P3_121)", "change_of_net_moment_muB": 2.0}, "ground_state": {"method": "r²SCAN", "program": "dft", "energy_above_hull_meV_per_atom": 0, "magnetic_order": "antiferromagnetic"}, "notes_on_the_results": {"notes": ["Those differ slightly, which adds to the error of any difference between the runs, and can by itself fail a check.", "Relaxing moves the nearest atoms: 6 O by 0.22 to 0.36 Å outwards. The distances that shorten by 0.4 Å or more, to under 3.6 Å, are 2 Cu–O from 2.36 to 1.92 Å.", "The crystal's gap in r²SCAN is 1.16 eV, and the vacancy leaves 11.0 empty states in it, about 0.6 eV above the valence band (from 0.1 to 1.0 eV in this cell). Further empty levels lie down to about 0.1 eV under the conduction band.", "Many real oxides, nitrides and halides trap a hole on one or two anions beside a cation's vacancy, and a functional without exact exchange tends to spread it. So such a vacancy's empty levels may lie much deeper in the gap, and nothing here shows that it is a shallow acceptor.", "A learned potential (PET-OMat) gave DFT its first guess. It also pushed the atoms around this vacancy to look for other minima, and the lowest that it reached in that way led DFT to a higher form. From the undistorted crystal, DFT reached the same energy. Nine further starting structures for DFT had a new bond or two between the vacancy's anions, or one anion moved into the empty site. Those gave no clearly lower form. Also relaxed: the same site from a starting structure with bonded anions, 0.29 eV higher (its largest move is O's 1.34 Å and its shortest new contact is O–O at 1.34 Å); the same site from a pushed guess, 0.34 eV higher (its largest move is O's 1.55 Å and its shortest new contact is O–O at 1.35 Å); the same site from a starting structure with bonded anions, 0.39 eV higher (its largest move is O's 1.54 Å and its shortest new contact is O–O at 1.31 Å); the same site from a starting structure with an anion in the empty site, 0.54 eV higher; the same site from a starting structure with an anion in the empty site, 0.55 eV higher; the same site from a starting structure with an anion in the empty site, 0.60 eV higher; the same site from a starting structure with bonded anions, 0.91 eV higher; the same site from a starting structure with bonded anions, 0.99 eV higher.", "The remaining notes are on the crystal's structure and ground state.", "Without a U, the gap in r²SCAN of a compound with moments on an open d shell can be several times too narrow."]}, "run_times": {"this_property": ["The learned potential PET-OMat, relaxations of a supercell with a vacancy (79 atoms, 1 defect position): 99 s on 16 vCPUs (AMD EPYC).", "r²SCAN relaxation in a fixed cell, 11 runs (8 k-points, spin-polarised): from 48 s (80 atoms, 6 steps) to 4.0 min (79 atoms, 16 steps) on 16 vCPUs (AMD EPYC), summing to 24 min.", "r²SCAN single point, 5 runs (spin-polarised): from 9 s (20 atoms, 64 k-points) to 54 s (79 atoms, 16 k-points) on 16 vCPUs (AMD EPYC), summing to 3.0 min.", "r²SCAN single point (20 atoms, 32 k-points, spin-polarised): 18 s on 4 vCPUs (AMD EPYC).", "r²SCAN relaxation in a fixed cell, with its SCF unconverged, 2 runs (79 atoms, 8 k-points, spin-polarised): 9.7 min and 17 min (1 step) on 16 vCPUs (AMD EPYC).", "r²SCAN relaxation in a fixed cell, 2 runs (79 atoms, 8 k-points, spin-polarised): 81 min (16 steps) and 93 min (23 steps) on 32 vCPUs (AMD EPYC).", "r²SCAN relaxation in a fixed cell (79 atoms, 8 k-points, spin-polarised, 25 steps): 50 min on 16 vCPUs (AMD EPYC).", "Together these used 121 vCPU-hours.", "Its runs, timed or not, include those on the perfect crystal, but not any shared ones behind its element's energy."]}}